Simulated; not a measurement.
{"formula": "Sr2CuZn3Ge4", "space_group": "P-4m2", "property": "plasma frequency and Fermi velocity", "method": {"name": "r²SCAN", "program": "The DFT code and BoltzTraP2 26.3.1", "known_error": "In our tests on 28 metals, its plasma frequencies missed the measured ones by 13% in the median and were mostly too high, most of all in the magnets Fe and FeSn, at 1.7 and 2.6 times the measured."}, "notes": ["BoltzTraP2 interpolated the bands from 11836 irreducible k-points. The sums over the Fermi surface are at 300 K, without spin–orbit coupling. The plasma frequency is Drude's, unscreened. All electrons are taken to have one mean free path λ, which isn't calculated. Correlations that make electrons heavier are left out."], "structure": {"cell": {"a": 4.315, "c": 10.593}, "sites": [["Sr", "2g", 0, 0.5, 0.2436], ["Cu", "1a", 0, 0, 0], ["Zn", "1b", 0.5, 0.5, 0], ["Zn", "2g", 0, 0.5, 0.6374], ["Ge", "1c", 0.5, 0.5, 0.5], ["Ge", "1d", 0, 0, 0.5], ["Ge", "2g", 0, 0.5, 0.8725]], "relaxed_in": "r²SCAN", "starting_structure": "a calculated one from the Alexandria database"}, "values": {"plasma_frequency_eV": 4.13, "rms_fermi_velocity_1e5_m_per_s": 6.87, "resistivity_times_mean_free_path_1e-16_ohm_m2": 21.7, "lowest_plasma_frequency_eV": 3.1, "highest_plasma_frequency_eV": 4.56, "resistivity_times_mean_free_path_along_best_axis_1e-16_ohm_m2": 18.5, "resistivity_times_mean_free_path_along_worst_axis_1e-16_ohm_m2": 33.0}, "ground_state": {"method": "r²SCAN", "program": "dft", "energy_above_hull_meV_per_atom": 28, "magnetic_order": "none"}, "notes_on_the_results": {"notes": ["The plasma frequency is 4.56 eV in the ab plane and 3.10 along c, with a root mean square of 4.13. On their own k-mesh, these sums have 0.27 states per eV and atom at the Fermi level.", "The resistivity times λ is 18.5 × 10⁻¹⁶ Ω m² in the ab plane and 33.0 along c, with a harmonic mean of 21.7."]}, "run_times": {"this_property": ["r²SCAN single point with band energies (10 atoms, 256 k-points, bands at 50 k-points): 37 s on 4 vCPUs (AMD EPYC).", "r²SCAN single point with band energies, 19 runs (10 atoms, 256 k-points): from 11 s (bands at 115 k-points) to 93 s (bands at 1,972 k-points) on 16 vCPUs (AMD EPYC), summing to 15 min.", "BoltzTraP2, band interpolation and Boltzmann transport, 5 runs (10 atoms, 6 bands): from 6 s (50 irreducible k-points) to 23 s (1,650 irreducible k-points) on 4 vCPUs (AMD EPYC), summing to 56 s.", "BoltzTraP2, band interpolation and Boltzmann transport, 2 runs (10 atoms, 6 bands): 84 s (4,356 irreducible k-points) and 13 min (11,836 irreducible k-points) on 32 vCPUs (AMD EPYC).", "Together these used 12 vCPU-hours."]}}